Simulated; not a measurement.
{"formula": "Cs3AlAs2", "space_group": "P2_1/c", "property": "spin–orbit splittings at the band edges", "method": {"name": "r²SCAN with spin–orbit coupling", "program": "dft", "known_error": "In our tests on 11 semiconductors with no atom heavier than tellurium, r²SCAN's split-off energies were typically 5% under the measured ones (in Carrier and Wei, arXiv:cond-mat/0403409), while its gaps are usually too narrow, and its spin splittings have had only one test against measurement (Sakano et al., arXiv:1205.3005)."}, "notes": ["The bands, and so the gap, were made self-consistent with spin–orbit coupling, with no atom moved.", "The crystal has an inversion, which with time reversal keeps every level twofold, so no band's spins are split.", "Coordinates of k are in the reciprocal axes of the conventional cell.", "The remaining notes are on the crystal's structure and ground state.", "The gap in r²SCAN+rVV10 is typically 20 to 30% too narrow, by our tests."], "caution": "The crystal's structure or ground state is in some doubt; see the notes after the results.", "structure": {"cell": {"a": 11.341, "b": 8.787, "c": 19.31, "beta": 99.02}, "sites": [["Cs", "4e", 0.0818, 0.0478, 0.2465], ["Cs", "4e", 0.1535, 0.5163, 0.9689], ["Cs", "4e", 0.2647, 0.0794, 0.9231], ["Cs", "4e", 0.2924, 0.1226, 0.6621], ["Cs", "4e", 0.3581, 0.7364, 0.2889], ["Cs", "4e", 0.3774, 0.565, 0.6138], ["Al", "4e", 0.0451, 0.6145, 0.5539], ["Al", "4e", 0.4641, 0.0535, 0.4269], ["As", "4e", 0.0498, 0.1611, 0.0661], ["As", "4e", 0.1072, 0.7046, 0.14], ["As", "4e", 0.4016, 0.1399, 0.3118], ["As", "4e", 0.491, 0.71, 0.9681]], "relaxed_in": "r²SCAN+rVV10", "starting_structure": "a measured one from the Crystallography Open Database"}, "values": {"r²SCAN_gap_without_the_coupling_eV": 1.27, "r²SCAN_gap_with_the_coupling_eV": 1.27, "valence_top_at": "near k = (0.5, 0.08, 0)", "conduction_bottom_at": "Γ", "valence_spin_splitting_meV": 0, "valence_spin_splitting_coefficient_α_eV_Å": 0, "conduction_spin_splitting_meV": 0, "conduction_spin_splitting_coefficient_α_eV_Å": 0}, "ground_state": {"method": "r²SCAN+rVV10", "program": "dft", "energy_above_hull_meV_per_atom": 3, "magnetic_order": "none"}, "notes_on_the_results": {"notes": ["Without the coupling, neither edge is a threefold level that lies clear of the other bands, so no split-off energy is given.", "The remaining notes are on the crystal's structure and ground state.", "Learned potentials relaxed some other structures of this formula and put them higher, and DFT didn't calculate them, so one may still be lower."]}, "run_times": {"this_property": ["r²SCAN single point, 2 runs (48 atoms): 12 s (9 k-points) and 25 s (24 k-points) on 16 vCPUs (AMD EPYC).", "r²SCAN single point with band energies, 2 runs (48 atoms, 9 k-points): 46 s (bands at 27 k-points) and 50 s (bands at 37 k-points) on 16 vCPUs.", "r²SCAN+SOC single point with band energies (48 atoms, 9 k-points, with a search for the band edges over many further k-points): 87 s on 16 vCPUs (AMD EPYC).", "Together these used 59 vCPU-minutes."]}}